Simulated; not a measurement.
{"formula": "KNiPO4·H2O", "space_group": "Pmn2_1", "property": "magnetic ground state among collinear orders", "method": {"name": "r²SCAN+U (U = 2.4 eV on Ni)", "program": "dft", "known_error": "On oxides and halides with a U in our tests, it told rightly whether a magnet has a net moment or is an antiferromagnet in 158 of 184, missed measured ordered moments by 0.3 μB on average, and gave an order to 10 of 11 that really have none. Its competing phases and elements may have used any of our builds. Put on one zero, their energies agreed within 0.13 meV per atom in nine of ten, but about one magnetic run in fifty ended in another state."}, "notes": ["The moments are spins alone, and a site's is that within a sphere whose radius is about 0.4 of its atom's shortest bond.", "A label such as O2 counts that element's sites, in the structure's order.", "In our tests on oxides of divalent Mn or Ni, the gap in r²SCAN with a U was mostly too narrow, by up to 1.8 eV."], "caution": "Some of these results are doubtful; see the notes after them.", "values": {"magnetic_order": "antiferromagnetic", "kind_of_order_is_decided_in_this_method": true, "net_moment_μB_per_formula_unit": 0.0, "site_moments_μB": {"Ni": [1.72, -1.72], "O2": [0.03, -0.03], "O4": [0.06, -0.06, 0.0]}, "list_of_orders": [{"order": "the ground state's order (spins opposed in half of the Ni–Ni pairs at 3.65 Å, none at 4.72 Å and all at 8.21 Å)", "energy_meV_per_magnetic_atom": -2.9}, {"order": "spins opposed in half of the Ni–Ni pairs at 3.65 Å, none at 4.72 Å and none at 8.21 Å", "energy_meV_per_magnetic_atom": -2.9}, {"order": "spins opposed in half of the Ni–Ni pairs at 3.65 Å, all at 4.72 Å and none at 8.21 Å", "energy_meV_per_magnetic_atom": -2.8}, {"order": "spins opposed in half of the Ni–Ni pairs at 3.65 Å, all at 4.72 Å and all at 8.21 Å", "energy_meV_per_magnetic_atom": -2.8}, {"order": "spins opposed in all of the Ni–Ni pairs at 3.65 Å, none at 4.72 Å and none at 8.21 Å", "energy_meV_per_magnetic_atom": -1.8}, {"order": "parallel spins", "energy_meV_per_magnetic_atom": 0}]}, "structure": {"cell": {"a": 5.544, "b": 8.208, "c": 4.723}, "sites": [["K", "2a", 0, 0.0459, 0], ["Ni", "2a", 0, 0.4837, 0.1341], ["H", "4b", 0.1403, 0.308, 0.5515], ["P", "2a", 0, 0.7104, 0.5596], ["O", "2a", 0, 0.2911, 0.4296], ["O", "2a", 0, 0.6814, 0.8792], ["O", "2a", 0, 0.8916, 0.4966], ["O", "4b", 0.2221, 0.6243, 0.4155]], "relaxed_in": "r²SCAN+U (U = 2.4 eV on Ni)", "starting_structure": "a calculated one from the Materials Project"}, "ground_state": {"method": "r²SCAN+U", "program": "dft", "energy_above_hull_meV_per_atom": 0}, "notes_on_the_results": {"notes": ["By their coarse meshes of k-points, the list's energies can be several meV off.", "In a separate calculation of its elastic constants at 0 K, a strain lowered the structure's energy, so it came out mechanically unstable. These values are for it undistorted.", "Spins are opposed in half of the Ni–Ni pairs at 3.65 Å and in none at 4.72 Å. The spins form (110) layers 2.1 to 2.4 Å apart, two up and two down.", "This is the lowest state found from 11 collinear starts. The list's distances and energies, per Ni, are from rougher runs with fewer k-points, on the structure relaxed from parallel spins. With the full k-points, and relaxed only where that promised a gain, this state lies 2.9 meV per Ni below parallel spins. Relaxing this order promised next to no gain, so its structure is the one to which the parallel start relaxed. The list leaves out further states, from −1.8 up."]}}